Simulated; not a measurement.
{"formula": "BaCe2FeS5", "space_group": "I4/mcm", "property": "surface energy and band edges", "of": {"face": "(2 1 3)", "terminations": ["S (out of BaFeS), with BaFe (out of BaFeS) at 1.41 Å and Ce at 1.64 Å beneath it as cut", "S (out of BaFeS), with S at 0.74 Å, BaFe (out of BaFeS) at 1.45 Å and CeS at 1.69 Å beneath it as cut"]}, "method": {"name": "r²SCAN on a slab", "program": "dft", "known_error": "We haven't tested such a face's values against measurement."}, "notes": ["The slab was started in the crystal's magnetic order, and no other was tried at the face.", "Its f electrons can settle in other orbitals than the crystal's, which isn't checked directly. In our tests that moved a metal's surface energy by about 0.1 J/m², and made an oxide's far too high.", "The surface stress is rough: in our test on one face of a metal, it went from 0.8 to 1.9 N/m with the mesh and the thickness.", "The moments are sizes, for each element's outermost atoms, however deep those lie. Each is within a sphere whose radius is about 0.4 of its atom's shortest bond, so a change in that bond at the face changes the value by that alone.", "The cut isn't flat, but goes round some atoms.", "The cut breaks 9.2 Ce–S (2.79 to 3.14 Å), 7.2 Ba–S (3.38 to 3.41 Å) and 2.6 Fe–S (2.24 to 2.31 Å) bonds per nm², besides 0.7 Ce–Ce (3.65 Å) contacts, for the two new faces together.", "The slab's two sides differ, so its energy and stress are their means, and any pair of numbers is in the order of the terminations.", "The slab's atoms weren't shaken in DFT, so any distortion that orders the orbitals at the face may have been missed. In our tests with a U on six faces whose ions have a choice of orbitals, shaking lowered two surface energies, by 12 and 23%.", "The slab is bare and stoichiometric. A learned potential (PET-OMat) chose its cut and starting positions, from which r²SCAN relaxed it, with its middle held. A reconstruction may have been missed.", "The remaining notes are on the crystal's structure and ground state.", "r²SCAN leaves the 4f electron of trivalent Ce at the Fermi level, which can make an insulator a metal. A partly filled 4f shell has several states in r²SCAN, and a calculation can end in one that is up to 0.1 eV per atom above the lowest.", "Beside the open 4f shell of trivalent Ce, Eu or Yb, the gap in r²SCAN usually opens at the 4f levels, and was 4 to 8 times too narrow in our tests on five oxides.", "r²SCAN can choose the wrong magnetic order, or give one to a crystal that really has none."], "caution": "Some of these results are doubtful; see the notes after them.", "values": {"mean_surface_energy_J_per_m2": 0.64, "ionisation_energy_eV": null, "electron_affinity_eV": null, "mean_tensile_surface_stress_averaged_over_directions_N_per_m": 0.6, "outer_atoms_move_out_from_slab_middle_A": [{"S": -0.2}, {"S": -0.25}], "moment_within_spheres_of_topmost_atoms_μB": [{"Fe": 3.17, "Ce": 1.0}, {"Fe": 3.08, "Ce": 0.92}], "their_moment_within_spheres_in_the_crystal_μB": [{"Fe": 3.2, "Ce": 1.0}, {"Fe": 3.2, "Ce": 1.0}]}, "structure": {"cell": {"a": 7.925, "c": 13.558}, "sites": [["Ba", "4a", 0, 0, 0.25], ["Ce", "8h", 0.1622, 0.6622, 0], ["Fe", "4b", 0, 0.5, 0.25], ["S", "4c", 0, 0, 0], ["S", "16l", 0.149, 0.649, 0.3638]], "relaxed_in": "r²SCAN", "starting_structure": "a calculated one from the Materials Project", "slab": {"atoms": 108, "thickness_A": 16.7, "surface_cell": {"a": 8.8, "b": 17.72, "gamma": 78.3}}}, "ground_state": {"method": "r²SCAN", "program": "dft", "energy_above_hull_meV_per_atom": 6, "magnetic_order": "ferromagnetic", "kind_of_order_is_decided_in_this_method": false}, "notes_on_the_results": {"notes": ["Those differ slightly, which adds to the error of any difference between the runs, and can by itself fail a check.", "Once relaxed, the slab seems to have an electric field inside, which tilts its levels from one face to the other. So its levels are unreliable, and aren't given as values.", "The final run leaves forces of up to 0.36 eV/Å, so the slab isn't fully relaxed.", "The slab has no gap. That may be because its faces have states of their own or charge passes between them, but also because its d or f electrons have filled other orbitals than in the crystal, so all its values are doubtful.", "Another cut of this face gives 0.72 J/m², as the mean of its two sides.", "The remaining notes are on the crystal's structure and ground state.", "The magnetic order is undecided, since an order that lay near or below parallel spins in rougher runs has no final run on this structure.", "A distortion to a lower symmetry shifts atoms by up to 0.05 Å, which is averaged out in the structure that is given."]}, "run_times": {"this_property": ["The learned potential PET-OMat, first guess at the structure, which DFT may not use (18 atoms): 7 s on 4 vCPUs (AMD EPYC).", "The learned potential PET-OMat, screening and relaxations of candidate slabs, 4 runs (at most 96 atoms): from 58 s (1 face) to 5.2 min (12 faces) on 16 vCPUs (AMD EPYC), summing to 9.1 min.", "r²SCAN single point, 27 runs (spin-polarised): from 60 s (18 atoms, 104 k-points) to 36 min (72 atoms, 28 k-points, cell with vacuum) on 16 vCPUs, summing to 4.7 h.", "r²SCAN single point, 11 runs (spin-polarised): from 18 min (36 atoms, 280 k-points) to 55 min (108 atoms, 28 k-points, cell with vacuum) on 32 vCPUs (Intel Xeon), summing to 6.6 h.", "r²SCAN relaxation in a fixed cell, 12 runs (spin-polarised, cell with vacuum): from 2.9 min (54 atoms, 9 k-points, 6 steps) to 30 min (54 atoms, 25 k-points, 5 steps) on 16 vCPUs, summing to 1.9 h.", "r²SCAN relaxation in a fixed cell, 6 runs (15 k-points, spin-polarised, cell with vacuum): from 15 min (72 atoms, 5 steps) to 64 min (108 atoms, 8 steps) on 32 vCPUs (Intel Xeon), summing to 3.5 h.", "HSE06 single point with band energies, 2 runs (18 atoms, 16 k-points, bands at 6 k-points, spin-polarised): 37 to 61 min each on 16 vCPUs (AMD EPYC).", "PBEsol+U single point, with its SCF unconverged (18 atoms, 8 k-points, spin-polarised): 3.6 min on 16 vCPUs (AMD EPYC).", "PBEsol+U single point, with its SCF unconverged (18 atoms, 8 k-points, spin-polarised): 9.1 min on 4 vCPUs (AMD EPYC).", "PBEsol+U single point, 2 runs (18 atoms, 8 k-points, spin-polarised): 3.9 to 12 min each on 4 vCPUs (AMD EPYC).", "PBEsol+U search for the lowest filling of the orbitals (18 atoms, 8 k-points, spin-polarised, light settings): 14 min on 4 vCPUs (AMD EPYC).", "r²SCAN single point with band energies (18 atoms, 16 k-points, bands at 1 k-point, spin-polarised): 11 min on 4 vCPUs (Intel Xeon).", "r²SCAN single point with band energies (18 atoms, 48 k-points, bands at 1 k-point, spin-polarised): 5.2 min on 16 vCPUs (Intel Xeon).", "HSE06 single point, with its SCF unconverged, 8 runs (72 atoms, 6 k-points, spin-polarised, cell with vacuum): 56 to 90 min each on 32 vCPUs (Intel Xeon), summing to 10 h.", "HSE06 single point, with its SCF unconverged, 4 runs (36 atoms, 9 k-points, spin-polarised, cell with vacuum): 9.0 to 20 min each on 16 vCPUs, summing to 61 min.", "r²SCAN single point with band energies, 2 runs (108 atoms, 28 k-points, bands at 17 k-points, spin-polarised, cell with vacuum): 36 to 41 min each on 32 vCPUs (Intel Xeon).", "r²SCAN single point with band energies (54 atoms, 49 k-points, bands at 20 k-points, spin-polarised, cell with vacuum): 14 min on 16 vCPUs (AMD EPYC).", "r²SCAN single point (18 atoms, 80 k-points, spin-polarised): 4.3 min on 16 vCPUs (AMD EPYC).", "r²SCAN single point (18 atoms, 490 k-points, spin-polarised): 36 min on 32 vCPUs (Intel Xeon).", "r²SCAN single point, with its SCF unconverged (18 atoms, 490 k-points, spin-polarised): 19 min on 16 vCPUs (AMD EPYC).", "Together these used 872 vCPU-hours.", "These runs were for 7 cuts of its faces together."]}}